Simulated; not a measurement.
{"formula": "AgGaTeS", "space_group": "Cc", "property": "a calculation that gave no result", "of": {"calculation": "a switching path"}, "method": {"name": "a switching path, for the crystal as relaxed in r²SCAN+rVV10", "program": "The DFT code for the ground state"}, "notes": ["The remaining notes are on the crystal's structure and ground state.", "r²SCAN+rVV10 puts Cu's and Ag's filled d levels too high, so such a compound's gap is typically 0.6 to 1.1 eV too narrow, and can close."], "structure": {"cell": {"a": 8.519, "b": 8.545, "c": 6.87, "beta": 125.84}, "sites": [["Ag", "4a", 0, 0.152, 0], ["Ga", "4a", 0.0377, 0.3894, 0.5004], ["Te", "4a", 0.1611, 0.1314, 0.7473], ["S", "4a", 0.1377, 0.3969, 0.253]], "relaxed_in": "r²SCAN+rVV10", "starting_structure": "a calculated one, made by putting other elements into a structure from the Materials Project or the Crystallography Open Database and relaxing it with the learned potential PET-OMat"}, "ground_state": {"method": "r²SCAN+rVV10", "program": "dft", "energy_above_hull_meV_per_atom": 27, "magnetic_order": "none"}, "notes_on_the_results": {"notes": ["The polarisation would be the change from a reference, a non-polar structure halfway to the reversed crystal, and each one that DFT was given couldn't be relaxed, or changed too far as it relaxed. The search found only far references, which take a large shear, or a shift of over 1.2 Å for some atom or 0.56 Å as a root mean square. A real crystal may well not switch by so long a route. Of six far references that were found, DFT was given only the nearest two."]}, "run_times": {"this_calculation": ["The learned potential PET-OMat, screening of polarisation-switching paths (8 atoms, 6 paths): 20 s on 4 vCPUs (Intel Xeon).", "r²SCAN+rVV10 relaxation, 2 runs (8 atoms, 48 k-points, 13 steps): 21 to 25 s each on 4 vCPUs (AMD EPYC).", "r²SCAN+rVV10 relaxation, 5 runs (8 atoms): from 12 s (120 k-points, 7 steps) to 25 s (504 k-points, 7 steps) on 16 vCPUs (AMD EPYC), summing to 83 s.", "r²SCAN+rVV10 single point (8 atoms, 600 k-points): 11 s on 16 vCPUs (AMD EPYC).", "Together these used 29 vCPU-minutes."]}}